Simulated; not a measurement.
{"formula": "LaYCrN4", "space_group": "P2_1/m", "property": "elastic stiffness", "method": {"name": "r²SCAN, from the stresses under strains of about 1% with the atoms relaxed, at 0 K", "program": "dft", "known_error": "In our tests of r²SCAN on semiconductors and insulators without moments, the bulk modulus was typically 6% from the measured one (167 crystals), and the shear modulus 4%, mostly too high (57)."}, "notes": ["The constants are the independent ones, in Voigt's notation, with x along a and y in the plane of a and b.", "The first three moduli are a polycrystal's, as Hill's means of Reuss's and Voigt's bounds, and they give the sound speeds and the Debye temperature. The hydrostatic bulk modulus is a single crystal's, in the limit of zero pressure. The minimum conductivity is Cahill's estimate of what vibrations alone would carry in the same solid fully disordered, at high temperature, and isn't the crystal's.", "An elastically stable crystal can still have unstable vibrations.", "The remaining notes are on the crystal's structure and ground state.", "The gap in r²SCAN is typically 20 to 30% too narrow, by our tests."], "caution": "Some of these results are doubtful; see the notes after them.", "values": {"bulk_modulus_GPa": 109, "shear_modulus_GPa": 34.8, "young_modulus_GPa": 94.4, "poisson_ratio": 0.36, "elastically_stable": true, "elastic_constants_GPa": {"C11": 203, "C12": 58.5, "C13": 97.1, "C22": 139, "C23": 70.4, "C33": 251, "C44": 41.7, "C55": 67.9, "C66": 11.4, "C15": -35.6, "C25": -6.4, "C35": -14.1, "C46": -13.8}, "density_g_per_cm3": 5.52, "hydrostatic_bulk_modulus_GPa": 101, "bulk_modulus_bounds_GPa": [101, 116], "shear_modulus_bounds_GPa": [21.0, 48.6], "universal_anisotropy_index": 6.7, "bulk_over_shear_modulus": 3.12, "young_moduli_along_x_y_z_GPa": [144, 113, 190], "linear_compressibilities_along_x_y_z_per_TPa": [3.16, 5.27, 1.42], "longitudinal_sound_speed_km_per_s": 5.3, "transverse_sound_speed_km_per_s": 2.51, "mean_sound_speed_km_per_s": 2.83, "debye_temperature_K": 346, "minimum_lattice_thermal_conductivity_W_per_m_K": 0.97}, "structure": {"cell": {"a": 5.566, "b": 5.528, "c": 6.913, "beta": 108.19}, "sites": [["La", "2e", 0.218, 0.25, 0.4316], ["Y", "2e", 0.2937, 0.25, 0.9618], ["Cr", "2e", 0.7397, 0.25, 0.8119], ["N", "2e", 0.9143, 0.25, 0.0602], ["N", "2e", 0.9383, 0.25, 0.6618], ["N", "4f", 0.4651, 0.5067, 0.2418]], "relaxed_in": "r²SCAN", "starting_structure": "a calculated one from the Alexandria database"}, "ground_state": {"method": "r²SCAN", "program": "dft", "energy_above_hull_meV_per_atom": 44, "magnetic_order": "none"}, "notes_on_the_results": {"notes": ["The crystal is so anisotropic that its polycrystal's shear modulus, and what follows from that, is only a rough guide."]}, "run_times": {"this_property": ["r²SCAN relaxation in a fixed cell for the elastic constants, 9 runs (14 atoms, 96 k-points): from 9 s (3 steps) to 22 s (6 steps) on 16 vCPUs (AMD EPYC), summing to 2.6 min."]}}